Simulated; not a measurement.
{"series": "Guests making the same hops into vacancies of amorphous TiSi, in which only the guest changes", "guest": "Ge", "host": "amorphous TiSi", "what": "One Ge atom on a site of Ti, hopping into a vacancy of that site's element beside it. A real glass needn't diffuse by vacancies, which can close up, above all when it's warm.", "method": "Plane-wave PAW DFT in our DFT code, in neutral cells at the host's own lattice, with a Gaussian smearing of 0.1 eV and no vibrational terms. r²SCAN relaxed the atoms to about 0.025 eV/Å, and ran climbing-image elastic bands to 0.06, at the one k-point (¼, ¼, ¼) and without the program's default test that a top has only one unstable direction. Its energies are single points with a search for lower electronic states, on a shifted 2×2×2 mesh, with a smooth cutoff centred on 510 eV, and are extrapolated to no smearing. PBEsol and RPBE have the same structures, scaled to the host's volume in that functional, with no relaxation or search of their own, so a very low barrier can come out negative. They start from r²SCAN's state, or for a foreign guest from V to Ni afresh, with a moment on it.", "search": "The learned potential PET-MAD-S 1.6 tried 24 random vacancies, each with up to three of its nearest like atoms. 23 stayed open at both ends of a hop with a barrier, and each took its easiest such hop. r²SCAN ran 12 of them for the host's own atom, and these are among those that it confirmed. So they aren't a fair sample of all its sites, and probably favour that atom over a guest. A guest starts from that atom's band. The potential also relaxed three bowed paths for it, and r²SCAN ran the lowest that went another way, if that was about as low. Other neighbours' hops, and the vacancy's way back round the guest, weren't tried.", "definitions": "The substitution energy is that of exchanging a host atom for the guest, with both elements as reservoirs. It and the binding count from any lower state to which the host relaxed once its atom was put back (host_settled_by_eV). A vacancy's formation energy is against its own element too. The binding is positive where the guest makes the vacancy cheaper to form. The barrier is the path's top over its start. The activation over the host's own atom is the guest's barrier, less that atom's on the same hop and less the binding. An element's reference is its crystal, relaxed in each functional: diamond-type Ge; hexagonal close-packed Ti. A rate is (kT/h) exp(−barrier/kT), with that prefactor assumed, for a guest that is already at the start. It ignores the hop back, and so is no rate of diffusion. Neighbours lie within 0.45 Å of the sum of the two covalent radii. Charges and volumes are Bader's, and are null where the program warned of unstable basins at or beside the guest, and for Be, whose charges proved erratic. Moments are Hirshfeld's, and in a host that is otherwise no magnet a small one on the cell alone may be an artefact. atoms_near lists those within 3.6 Å of the guest, by their x, y and z from it in Å. band is at the one k-point, and gives each image's distance of the guest from its start in Å, and its energy in eV. Of the other bands, an unfinished one was usually stopped as too high, so its top is no saddle, and one to no well ends under 0.05 eV below its top. band's_warnings are the program's own codes. estimated_change_at_a_relaxed_volume_eV comes from the pressures and the bulk modulus, and isn't included in any value.", "lab_check": "This sort of host hasn't been checked. In metallic glasses, changes between guests in the main method's mean activation over the host's own atom missed those in measured activation energies of diffusion by 105% of their size.", "known_errors": "Sites differ, and one guest's barriers in one host scatter by a median 60% of their mean. A missed path leaves a barrier too high. Twice as many bowed paths from another seed moved 48 barriers by a mean of 0.000 eV (0.0% of their mean size). Going from the one k-point to the mesh moved 1309 barriers of voids and vacancies by a mean of 0.05 eV (5% of their mean size), and a 3×3×3 mesh then moved 16 voids' barriers by a mean of 0.02 eV (1% of their mean size). VASP's r²SCAN, on the same structures, differed from 23 barriers by a mean of 0.005 eV (0.5% of their mean size). The test of a top's order left 13 voids' barriers unchanged, 12 of them in metallic glasses. Three more, in trial cells of nitrides, gave no comparison, as the repeat found a lower start. No larger cell was tried.", "the_host": {"cells": "3 periodic cells with no surface, chosen from four or five for a low energy and no strong Bragg peak, though so small a cell can be partly ordered or demixed. Learned potentials quenched them from the melt (NEP89, under 1 GPa, at about 2, 10 and 30 K/ps). The learned PET-MAD-S 1.6 annealed each briefly and kept whichever of 450 or more local disturbances, swaps of unlike atoms among them, lowered it, and r²SCAN relaxed it to about zero stress. Such a glass can still settle further, and a deposited film can be more porous, less pure or crystalline.", "atoms_in_a_cell": {"Si": 54, "Ti": 54}, "in_r²SCAN_without_spin": {"density_g_cm3": 4.21, "one_cell's_rough_bulk_modulus_GPa": 140, "states_at_the_Fermi_level_per_eV_and_atom": 0.58, "mean_Bader_charges_e": {"Si": -1.16, "Ti": 1.16}}}, "over_the_hops": {"on_Ti_sites": {"substitution_energy_eV": {"count": 4, "mean": {"r²SCAN": 1.67, "PBEsol": 1.33, "RPBE": 1.44}, "r²SCAN's_range": [0.58, 2.74], "r²SCAN's_standard_error": 0.45, "methods'_agreement_beyond_0.05_eV": {"on_each_member's_sign": {"agree": 4, "disagree": 0}, "on_each_pair's_order": {"agree": 6, "disagree": 0}}}, "binding_to_the_vacancy_eV": {"count": 3, "mean": {"r²SCAN": -0.47, "PBEsol": -0.45, "RPBE": -0.4}, "r²SCAN's_range": [-0.84, -0.25], "r²SCAN's_standard_error": 0.19, "methods'_agreement_beyond_0.05_eV": {"on_each_member's_sign": {"agree": 3, "disagree": 0}, "on_each_pair's_order": {"agree": 2, "disagree": 0, "too_close_to_tell": 1}}}, "barrier_eV": {"count": 2, "mean": {"r²SCAN": 0.33, "PBEsol": 0.32, "RPBE": 0.31}, "r²SCAN's_range": [0.32, 0.34], "r²SCAN's_standard_error": 0.01, "methods'_agreement_beyond_0.05_eV": {"on_each_member's_sign": {"agree": 2, "disagree": 0}, "on_each_pair's_order": {"agree": 0, "disagree": 0, "too_close_to_tell": 1}}}, "activation_over_the_host's_own_atom_eV": {"count": 2, "mean": {"r²SCAN": -0.06, "PBEsol": -0.16, "RPBE": -0.08}, "r²SCAN's_range": [-0.51, 0.38], "r²SCAN's_standard_error": 0.44, "methods'_agreement_beyond_0.05_eV": {"on_each_member's_sign": {"agree": 2, "disagree": 0}, "on_each_pair's_order": {"agree": 1, "disagree": 0}}}}}, "hops": [{"hop": 1, "cell": 1, "between_sites_of": "Ti", "doubts": ["Some of these results are doubtful; see the notes after them."], "barrier_eV": {"r²SCAN": 0.34, "PBEsol": 0.33, "RPBE": 0.31}, "end_over_start_eV": {"r²SCAN": -0.46, "PBEsol": -0.5, "RPBE": -0.38}, "substitution_energy_eV": {"r²SCAN": 0.58, "PBEsol": 0.34, "RPBE": 0.45}, "binding_to_the_vacancy_eV": {"r²SCAN": -0.84, "PBEsol": -0.75, "RPBE": -0.73}, "activation_over_the_host's_own_atom_eV": {"r²SCAN": 0.38, "PBEsol": 0.25, "RPBE": 0.34}, "barrier_of_the_host's_own_atom_eV": {"r²SCAN": 0.79, "PBEsol": 0.83, "RPBE": 0.7}, "vacancy's_formation_energy_with_no_guest_eV": {"r²SCAN": 2.57, "PBEsol": 2.69, "RPBE": 2.38}, "log10_of_the_hop's_rate_per_s": {"100 °C": {"r²SCAN": 8.3, "PBEsol": 8.4, "RPBE": 8.7, "spread": 0.4}, "400 °C": {"r²SCAN": 10.6, "PBEsol": 10.7, "RPBE": 10.8, "spread": 0.2}}, "host_settled_by_eV": {"r²SCAN": 0.14}, "in_r²SCAN": {"with_no_vacancy": {"distance_from_the_site_Å": 0.1, "neighbours": {"Ti": {"count": 7, "shortest_Å": 2.63, "mean_Å": 2.83}}, "charge_e": -0.76, "volume_Å³": 19.4, "moment_μB": 0.0}, "at_the_start": {"neighbours": {"Si": {"count": 2, "shortest_Å": 2.66, "mean_Å": 2.71}, "Ti": {"count": 5, "shortest_Å": 2.57, "mean_Å": 2.77}}, "charge_e": -0.49, "volume_Å³": 18.9, "moment_μB": 0.0, "atoms_near": "Ti 2.04 0.88 1.29; Ti -1.13 -1.32 -1.90; Si -0.35 1.84 1.89; Si 0.43 -2.69 -0.39; Si -1.67 -1.83 1.30; Si 1.97 -1.66 1.18; Ti -2.61 0.73 0.97; Ti -0.04 -0.57 2.82; Ti 0.21 1.96 -2.21; Si -2.29 0.99 -1.71; Si -1.37 2.84 -0.36; Si 2.52 1.78 -1.09; Si 0.73 -0.25 -3.36"}, "at_the_top": {"neighbours": {"Si": {"count": 4, "shortest_Å": 2.58, "mean_Å": 2.66}, "Ti": {"count": 3, "shortest_Å": 2.52, "mean_Å": 2.64}}, "charge_e": -0.36, "volume_Å³": 19.4, "moment_μB": 0.0, "atoms_near": "Ti -1.95 -1.06 -1.19; Ti 1.26 1.09 1.92; Si -0.50 -2.51 0.36; Si 1.15 -1.45 1.88; Si 1.71 2.07 -0.42; Si -0.09 0.03 -2.72; Ti -0.63 2.26 -1.63; Si -1.16 1.99 2.37; Ti 0.90 -2.31 -2.33; Si -2.48 -1.50 1.89; Si 2.14 -2.72 -0.09; Si -3.09 1.25 -1.04; Ti -0.83 -0.32 3.47"}, "moving_most_across_the_top": "the guest", "at_the_end": {"neighbours": {"Si": {"count": 2, "shortest_Å": 2.47, "mean_Å": 2.51}, "Ti": {"count": 4, "shortest_Å": 2.6, "mean_Å": 2.76}}, "charge_e": -0.53, "volume_Å³": 20.3, "moment_μB": 0.0}, "jump_Å": 2.03, "neighbours_left_behind": 4, "other_atoms_that_moved_over_1_Å": ["Si 1.1"], "band": [[0.0, 0.0], [0.4, 0.1], [1.1, 0.29], [1.6, 0.11], [1.9, -0.01], [1.9, -0.17], [2.0, -0.48], [2.0, -0.57]], "moved_with_spin": false, "rise_in_the_cell's_pressure_from_start_to_top_GPa": 0.03, "estimated_change_at_a_relaxed_volume_eV": {"barrier": 0.0}}, "notes_on_the_results": {"doubts": ["At the end, the guest lies over 1 Å from its place in the hop of the host's own atom."]}}, {"hop": 2, "cell": 1, "between_sites_of": "Ti", "no_barrier": "From both sites the guest relaxed to within 1 Å of one place, so it makes no hop between them.", "no_binding": "The guest's places with and without the vacancy are 1.7 Å apart, so the difference between two sites might count as binding.", "doubts": ["At the start, the guest lies over 1 Å from its place in the hop of the host's own atom."], "substitution_energy_eV": {"r²SCAN": 2.74, "PBEsol": 2.25, "RPBE": 2.36}, "barrier_of_the_host's_own_atom_eV": {"r²SCAN": 0.69, "PBEsol": 0.48, "RPBE": 0.59}, "vacancy's_formation_energy_with_no_guest_eV": {"r²SCAN": 2.22, "PBEsol": 2.21, "RPBE": 2.04}, "in_r²SCAN": {"with_no_vacancy": {"distance_from_the_site_Å": 0.5, "neighbours": {"Si": {"count": 4, "shortest_Å": 2.5, "mean_Å": 2.57}, "Ti": {"count": 4, "shortest_Å": 2.64, "mean_Å": 2.87}}, "charge_e": -0.37, "volume_Å³": 16.7, "moment_μB": 0.0}, "at_the_start": {"neighbours": {"Si": {"count": 4, "shortest_Å": 2.55, "mean_Å": 2.59}, "Ti": {"count": 4, "shortest_Å": 2.62, "mean_Å": 2.84}}, "charge_e": -0.4, "volume_Å³": 18.4, "moment_μB": 0.0, "atoms_near": "Si 0.56 -0.24 2.47; Si 0.01 2.40 -0.89; Ti -0.86 -2.14 -1.25; Si -0.03 -2.24 1.38; Si -0.46 0.09 -2.59; Ti 2.19 1.46 0.73; Ti -0.47 2.09 1.82; Si 2.75 -1.06 0.33; Ti -1.94 -0.72 2.42; Si 1.71 -2.44 -1.40; Si -2.81 1.31 1.26; Si -3.13 -1.41 -0.01"}}}, {"hop": 3, "cell": 2, "between_sites_of": "Ti", "no_barrier": "The guest hardly rests at its start, as its path rises by under 0.05 eV, on the band or in the single points.", "substitution_energy_eV": {"r²SCAN": 1.43, "PBEsol": 1.07, "RPBE": 1.27}, "binding_to_the_vacancy_eV": {"r²SCAN": -0.31, "PBEsol": -0.3, "RPBE": -0.25}, "barrier_of_the_host's_own_atom_eV": {"r²SCAN": 1.09, "PBEsol": 1.05, "RPBE": 1.0}, "vacancy's_formation_energy_with_no_guest_eV": {"r²SCAN": 1.97, "PBEsol": 2.03, "RPBE": 1.84}, "in_r²SCAN": {"with_no_vacancy": {"distance_from_the_site_Å": 0.2, "neighbours": {"Si": {"count": 3, "shortest_Å": 2.54, "mean_Å": 2.65}, "Ti": {"count": 6, "shortest_Å": 2.72, "mean_Å": 2.89}}, "charge_e": -0.55, "volume_Å³": 19.0, "moment_μB": 0.0}, "at_the_start": {"neighbours": {"Si": {"count": 3, "shortest_Å": 2.54, "mean_Å": 2.65}, "Ti": {"count": 4, "shortest_Å": 2.69, "mean_Å": 2.89}}, "charge_e": -0.36, "volume_Å³": 19.3, "moment_μB": 0.0, "atoms_near": "Si -1.81 1.79 0.04; Si 2.19 0.26 -1.52; Ti 1.08 0.07 2.46; Si -1.15 -1.54 -1.93; Ti -2.63 -0.72 0.00; Si 2.58 1.26 0.66; Ti 0.41 2.72 1.13; Si -1.38 -1.12 2.42; Ti 0.22 0.24 -3.14; Ti 2.88 -1.41 0.54; Ti 0.99 2.72 -1.59; Ti 1.40 -2.16 -2.10; Si -1.05 1.49 2.83; Si -1.40 2.02 -2.31"}}}, {"hop": 4, "cell": 3, "between_sites_of": "Ti", "barrier_eV": {"r²SCAN": 0.32, "PBEsol": 0.31, "RPBE": 0.3}, "end_over_start_eV": {"r²SCAN": 0.14, "PBEsol": 0.22, "RPBE": 0.18}, "substitution_energy_eV": {"r²SCAN": 1.93, "PBEsol": 1.63, "RPBE": 1.69}, "binding_to_the_vacancy_eV": {"r²SCAN": -0.25, "PBEsol": -0.3, "RPBE": -0.22}, "activation_over_the_host's_own_atom_eV": {"r²SCAN": -0.51, "PBEsol": -0.57, "RPBE": -0.49}, "barrier_of_the_host's_own_atom_eV": {"r²SCAN": 1.08, "PBEsol": 1.18, "RPBE": 1.02}, "vacancy's_formation_energy_with_no_guest_eV": {"r²SCAN": 2.47, "PBEsol": 2.56, "RPBE": 2.29}, "log10_of_the_hop's_rate_per_s": {"100 °C": {"r²SCAN": 8.5, "PBEsol": 8.7, "RPBE": 8.8, "spread": 0.3}, "400 °C": {"r²SCAN": 10.7, "PBEsol": 10.8, "RPBE": 10.9, "spread": 0.2}}, "in_r²SCAN": {"with_no_vacancy": {"distance_from_the_site_Å": 0.7, "neighbours": {"Si": {"count": 2, "shortest_Å": 2.48, "mean_Å": 2.53}, "Ti": {"count": 5, "shortest_Å": 2.74, "mean_Å": 2.92}}, "charge_e": -0.41, "volume_Å³": 19.7, "moment_μB": 0.0}, "at_the_start": {"neighbours": {"Si": {"count": 2, "shortest_Å": 2.49, "mean_Å": 2.52}, "Ti": {"count": 4, "shortest_Å": 2.66, "mean_Å": 2.85}}, "charge_e": -0.38, "volume_Å³": 20.7, "moment_μB": 0.0, "cell's_moment_μB": 0.5, "atoms_near": "Si -0.16 -1.17 2.19; Si 1.74 1.88 0.03; Ti -2.03 0.60 1.62; Ti 2.85 -0.35 -0.11; Ti 0.69 -2.79 -0.19; Ti 0.68 1.38 2.56; Si -1.60 -2.23 -1.22; Si 1.65 -1.32 -2.28; Si -1.89 -0.41 -2.67; Si 0.54 2.72 -2.08; Si 2.23 -1.22 2.36; Ti -2.14 -2.44 1.32; Si -3.09 1.61 -0.53; Si 0.03 0.55 -3.53"}, "at_the_top": {"neighbours": {"Si": {"count": 3, "shortest_Å": 2.44, "mean_Å": 2.62}, "Ti": {"count": 2, "shortest_Å": 2.59, "mean_Å": 2.67}}, "charge_e": -0.37, "volume_Å³": 20.8, "moment_μB": 0.0, "atoms_near": "Si 2.43 -0.22 0.00; Ti -1.62 -1.27 1.57; Si -2.50 -0.40 -0.87; Si 1.08 0.77 -2.39; Ti 1.08 -0.27 2.52; Si -1.04 1.18 2.29; Si -0.19 3.05 -0.10; Si -2.18 2.22 -1.02; Ti 2.20 2.38 -0.63; Si 0.41 -2.92 1.83"}, "moving_most_across_the_top": "the guest", "at_the_end": {"neighbours": {"Si": {"count": 3, "shortest_Å": 2.43, "mean_Å": 2.54}, "Ti": {"count": 4, "shortest_Å": 2.64, "mean_Å": 2.8}}, "charge_e": -0.45, "volume_Å³": 20.0, "moment_μB": 0.0}, "jump_Å": 2.59, "neighbours_left_behind": 3, "other_atoms_that_moved_over_1_Å": [], "band": [[0.0, 0.0], [0.1, 0.04], [0.5, 0.19], [0.8, 0.25], [1.1, 0.19], [1.5, 0.18], [1.8, 0.28], [2.0, 0.33], [2.2, 0.3], [2.5, 0.19], [2.6, 0.16]], "other_bands'_tops_eV": ["0.33"], "moved_with_spin": false, "rise_in_the_cell's_pressure_from_start_to_top_GPa": 0.12, "estimated_change_at_a_relaxed_volume_eV": {"barrier": 0.0}}}], "run_times": ["r²SCAN relaxations and elastic bands in our DFT code, for a hop into a vacancy, 4 runs (107 atoms): 23 to 32 s each on one H200.", "searches for lower electronic states, and single points in r²SCAN, PBEsol and RPBE, in our DFT code, 6 runs (107 to 108 atoms): 31 to 106 s each on one H200.", "a search for paths on the learned potential PET-MAD-S 1.6, 4 runs (107 atoms): 95 to 752 s each on 4 vCPUs (AMD EPYC).", "r²SCAN relaxations and elastic bands in our DFT code, for a hop into a vacancy, 4 runs (107 atoms): 32 to 40 s each on one H100.", "searches for lower electronic states, and single points in r²SCAN, PBEsol and RPBE, in our DFT code, 10 runs (107 to 108 atoms): 35 to 112 s each on one H100.", "r²SCAN relaxations in our DFT code, of a guest on the host's site, 4 runs (108 atoms): 111 to 687 s each on 8 vCPUs (AMD EPYC, AMD EPYC 9755, Intel Xeon).", "r²SCAN relaxation of an element's crystal in our DFT code, 2 runs (2 atoms): 7 to 12 s each on 8 vCPUs (AMD EPYC).", "PBEsol relaxation of an element's crystal in our DFT code, 2 runs (2 atoms): 6 to 8 s each on 8 vCPUs (AMD EPYC).", "RPBE relaxation of an element's crystal in our DFT code, 2 runs (2 atoms): 7 to 8 s each on 8 vCPUs (AMD EPYC)."]}